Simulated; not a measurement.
{"formula": "EuZnPH", "space_group": "P6_3mc", "property": "optical response and colour of a metal", "method": {"name": "r²SCAN", "program": "dft", "known_error": "In our tests on 21 metals, its reflectance near 633 nm missed the measured one by 4 percentage points in the median, but by 19 to 28 in copper, TiN and AuAl₂, and in an earlier test by 38 in VN."}, "notes": ["The spectrum is that of independent particles, without local fields or spin–orbit coupling. The free electrons' damping isn't calculated, but taken as 0.1 eV. The transitions between bands are smeared by 0.1 eV, and their lifetimes, which would smooth peaks and dips, are left out.", "A reflectance is a flat surface's at normal incidence, and the colour is that of its mirror reflection in daylight. They and ε are means over polarisations. The film is free-standing and has that mean ε, and the sunlight is AM1.5G. The sphere is far smaller than the wavelength, and a value for a range is a mean over photon energy. The dip is the lowest clear local minimum from 390 to 750 nm, and its place is only rough.", "These are the figures of the magnetic order that is given, and can change much with that order. The plasma energy and colour can be far off if the moments are false. r²SCAN misplaces the f levels of Eu, so the transitions from or to them are unreliable.", "The remaining notes are on the crystal's structure and ground state.", "r²SCAN can make the volume of a compound of divalent Eu 5% too small.", "r²SCAN can choose the wrong magnetic order in a metal."], "caution": "Some of these results are doubtful; see the notes after them.", "structure": {"cell": {"a": 4.064, "c": 9.766}, "sites": [["Eu", "2b", "1/3", "2/3", 0], ["Zn", "2a", 0, 0, 0.2481], ["P", "2b", "1/3", "2/3", 0.3107], ["H", "2a", 0, 0, 0.0739]], "relaxed_in": "r²SCAN", "starting_structure": "a guess, made by putting other elements into another crystal's structure, and relaxing or resizing it with learned potentials"}, "values": {"unscreened_plasma_energy_of_free_electrons_eV": null, "polarisation_of_plasmon_and_onset": "none, as they are those of the mean ε", "lowest_plasmon_eV": null, "interband_onset_eV": null, "reflectance_percent": {"450 nm": 32, "550 nm": 27, "633 nm": 24, "650 nm": 23}, "permittivity_at_633_nm": {"ε1": 8.1, "ε2": 1.9}, "dip_in_reflectance": {"wavelength_nm": 690, "reflectance_percent": 23}, "interband_ε2": {"0.5 eV": 11, "0.75 eV": 8.7, "1 eV": 5.8, "1.25 eV": 4.2, "1.5 eV": 3.5, "2 eV": 2.0, "3 eV": 7.3, "5 eV": 12}, "colour_CIELAB": {"L*": 59, "a*": 0, "b*": -8, "C*": 8}, "sunlight_absorbed_by_an_opaque_piece_percent": 73, "daylight_through_a_10_nm_film_percent": 67, "width_of_hyperbolic_range_eV": 0.0, "absorption_of_a_small_sphere_in_water_um2_per_um3": {"400 to 700 nm": 4.7, "700 to 1350 nm": 4.9}, "mean_interband_ε2_from_800_to_2500_nm": 6.5}, "ground_state": {"method": "r²SCAN", "program": "dft", "energy_above_hull_meV_per_atom": 0, "magnetic_order": "ferromagnetic"}, "notes_on_the_results": {"notes": ["In this method it is a semimetal, whose few free carriers depend on how the Fermi level is smeared. Their plasma energy comes out about 1.0 eV, which is too rough to count as a value, and the plasmon gets none either.", "Up to 8 eV, the mean ε₂ of the transitions between bands has a local peak of 13 at 4.9 eV. It is already over 1 at 0.3 eV, the lowest energy that is looked at, so no onset is given.", "At 633 nm, depending on the polarisation, it reflects 25% across c and 22% along c, a contrast of 3 points.", "Between 0.5 and 5 eV, a small sphere of it in water absorbs with its most prominent peak at 1.16 eV, where its cross-section for each volume is 5.3 μm² per μm³ and ε is 5.2 + 5.1i for the polarisation that absorbs most. By 5 eV that cross-section has risen further, to 36. The sphere's plasmon needs ε₁ near −3.5 and a small ε₂.", "From 5.27 eV to 6.01 eV, ε₁ is negative for one polarisation and positive for another. But to count as hyperbolic it has to be larger in size than ε₂ in both, and no such range is 0.05 eV wide. Within that stretch it comes nearest at 5.56 eV, where ε is −3.3 + 9.6i across c and 1.8 + 8.3i along c.", "The remaining notes are on the crystal's structure and ground state.", "r²SCAN puts europium's filled 4f states too high, which often closes a gap, and then makes its magnetic order unreliable. In that functional the crystal's electrons nearly fill whole bands, so the real one may well be a semiconductor."]}, "run_times": {"this_property": ["r²SCAN single point with independent-particle optics (8 atoms, 864 k-points, 109 bands, k·p interpolation between the k-points, spin-polarised): 4.8 min on 4 vCPUs (Intel Xeon)."]}}